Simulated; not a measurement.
{"formula": "HfIrAl", "space_group": "P-62m", "property": "plasma frequency and Fermi velocity", "method": {"name": "r²SCAN", "program": "The DFT code and BoltzTraP2 26.3.1", "known_error": "In our tests on 28 metals, its plasma frequencies missed the measured ones by 13% in the median and were mostly too high, most of all in the magnets Fe and FeSn, at 1.7 and 2.6 times the measured."}, "notes": ["BoltzTraP2 interpolated the bands from 120 irreducible k-points. The sums over the Fermi surface are at 300 K, without spin–orbit coupling. The plasma frequency is Drude's, unscreened. All electrons are taken to have one mean free path λ, which isn't calculated. Correlations that make electrons heavier are left out."], "caution": "The crystal's structure or ground state is in some doubt; see the notes after the results.", "structure": {"cell": {"a": 7.129, "c": 3.478}, "sites": [["Hf", "3f", 0.4023, 0, 0], ["Ir", "1a", 0, 0, 0], ["Ir", "2d", "1/3", "2/3", 0.5], ["Al", "3g", 0.7406, 0, 0.5]], "relaxed_in": "r²SCAN", "starting_structure": "a calculated one from the Open Quantum Materials Database"}, "values": {"plasma_frequency_eV": 3.72, "rms_fermi_velocity_1e5_m_per_s": 4.61, "resistivity_times_mean_free_path_1e-16_ohm_m2": 18.3, "lowest_plasma_frequency_eV": 2.57, "highest_plasma_frequency_eV": 5.31, "resistivity_times_mean_free_path_along_best_axis_1e-16_ohm_m2": 9.82, "resistivity_times_mean_free_path_along_worst_axis_1e-16_ohm_m2": 32.1}, "ground_state": {"method": "r²SCAN", "program": "dft", "energy_above_hull_meV_per_atom": 19, "magnetic_order": "none"}, "notes_on_the_results": {"notes": ["The plasma frequency is 2.57 eV in the ab plane and 5.31 along c, with a root mean square of 3.72. On their own k-mesh, these sums have 0.42 states per eV and atom at the Fermi level.", "The resistivity times λ is 32.1 × 10⁻¹⁶ Ω m² in the ab plane and 9.82 along c, with a harmonic mean of 18.3.", "The remaining notes are on the crystal's structure and ground state.", "The crystal lies 19 meV per atom above another structure of this formula, one from OQMD in space group Pnma."]}, "run_times": {"this_property": ["r²SCAN single point with band energies, 2 runs (9 atoms, 396 k-points): 22 s (bands at 120 k-points) and 26 s (bands at 56 k-points) on 4 vCPUs (Intel Xeon).", "r²SCAN single point with band energies (9 atoms, 396 k-points, bands at 320 k-points): 21 s on 16 vCPUs (Intel Xeon).", "BoltzTraP2, band interpolation and Boltzmann transport, 2 runs (9 atoms, 6 bands): 6 s (56 irreducible k-points) and 7 s (120 irreducible k-points) on 4 vCPUs (AMD EPYC).", "Together these used 9.7 vCPU-minutes."]}}